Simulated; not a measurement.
{"formula": "CaCoGa", "space_group": "P4/nmm", "property": "orbital make-up of the electronic states", "method": {"name": "r²SCAN, with Löwdin's projections of the states", "program": "our DFT code", "known_error": "In our tests on 61 crystals, our DFT code and VASP agreed within 0.05 eV on a centre and 1 point on a share nine times in ten, but another choice of orbitals often changes a share by 10 to 60% of itself, and typically moves a centre by 0.1 eV, or by 0.3 for an early metal's d and 0.7 for a metal's p."}, "notes": ["Our DFT code projects the states on free atoms' orbitals, made orthogonal by Löwdin's method, and our own script averages over energy, so counts and shares are approximate.", "A shell's centre is the mean energy of the middle 80% of its filled states, over all its element's atoms, and its marks are the means around their 10% and 90% points. Its count includes its share of the bonds, so a formally empty shell has one too.", "Energies are from the Fermi level, and states are counted down to −12 eV, or −17 for Ga 4s and Ga 4p. A shell may have gaps between its marks, so its centre is a mean and needn't be a level. Weight in a distant band can pull a mark far out, and the centre too.", "Densities of states are of both spins, and are converged to about 5%, except beside narrow peaks and in dips. Those at the Fermi level are averaged over about 0.1 eV, so beside a steep edge they take in its tail.", "The rest of the states lies in shells that aren't named, such as most elements' outer s, or in no orbital, as between the atoms. Most metals' empty p shells aren't projected on, so their neighbours' counts and shares take in part of that weight.", "The empty d shell of Ca is projected on for the shares, and not for the counts.", "The d shell of Ca is wide enough to take in part of the neighbours' states, so its weight at the Fermi level can be too high.", "The remaining notes are on the crystal's structure and ground state.", "r²SCAN puts the magnetic metals Cr, Fe and Co too low in energy beside many of their compounds, so one that has been made can seem unstable, most of all where that element is among its competing phases.", "r²SCAN can give a metal moments that are too large, or that the real one lacks, and can choose the wrong order."], "structure": {"origin_choice": 2, "cell": {"a": 4.295, "c": 6.547}, "sites": [["Ca", "2c", 0.25, 0.25, 0.3182], ["Co", "2a", 0.75, 0.25, 0], ["Ga", "2c", 0.25, 0.25, 0.8243]], "relaxed_in": "r²SCAN", "starting_structure": "a calculated one from the Alexandria database"}, "values": {"filled_shells": {"Co 3d": {"electrons_per_atom": 7.9, "centre_eV": -2.18, "lower_mark_eV": -3.5, "upper_mark_eV": -0.9}, "Ga 4s": {"electrons_per_atom": 1.5, "centre_eV": -6.55, "lower_mark_eV": -8.1, "upper_mark_eV": -2.6}, "Ga 4p": {"electrons_per_atom": 3.0, "centre_eV": -2.23, "lower_mark_eV": -4.2, "upper_mark_eV": -0.6}}, "states_at_the_fermi_level_per_eV_per_atom": 0.47, "mean_states_per_eV_per_atom_in_ranges_from_the_fermi_level": {"−1.5 to 0 eV": 0.75, "−0.3 to 0 eV": 0.41, "0 to 0.3 eV": 0.57, "0 to 1.5 eV": 0.68}, "shares_at_the_fermi_level_percent": {"Co 3d": 32, "Ga 4p": 30, "Ca 3d": 27, "Ga 4s": 2, "the rest": 9}, "states_at_the_fermi_level_per_eV_per_atom_of_its_element": {"Ca 3d": 0.38, "Co 3d": 0.45, "Ga 4s": 0.029, "Ga 4p": 0.42}}, "ground_state": {"method": "r²SCAN", "program": "our DFT code", "energy_above_hull_meV_per_atom": 75, "magnetic_order": "antiferromagnetic"}, "notes_on_the_results": {"notes": ["Within 1.5 eV of the Fermi level the density of states, per eV and atom and averaged over about 0.1 eV, is highest (1.26) at −1.00 eV. It stays above half of that from −2.08 to −0.63 eV, which reaches beyond those 1.5 eV. Within 1.5 eV of the Fermi level it is lowest (0.36) at −0.30 eV."]}, "run_times": {"this_property": ["Our DFT code, r²SCAN single point with density of states, 2 runs (12 atoms, 192 k-points, 1,125-point k-mesh for the density of states, spin-polarised): 26 to 33 s each on 16 vCPUs (AMD EPYC).", "Of these, the runs added for the analysis of the shells (methods run: r²SCAN) used 6.9 vCPU-minutes.", "Of these, the runs added for the analysis of the Fermi level (methods run: r²SCAN) used 8.8 vCPU-minutes.", "A calculation may also rest on runs that weren't added for it."]}}